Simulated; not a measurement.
{"formula": "CaIn4Se7", "space_group": "Pmn2_1", "property": "relaxed structure and formation energy", "method": {"name": "r²SCAN+rVV10", "program": "dft"}, "notes": ["A learned potential took the relaxation's first steps, and DFT finished it. No distortion of lower symmetry was looked for, except any that an order of spins or orbitals brings, so the crystal may be unstable against one.", "The hull is built from a list of measured and predicted phases of these elements, in the same method. Most of those were relaxed by a learned potential and then loosely by DFT, which in a few left the potential's cell as it was.", "A label such as In1 counts that element's sites, in the structure's order.", "The formation energy is relative to fcc Ca, fcc In and trigonal Se.", "Our list of phases has no other structure of this formula, so none was compared.", "The gap in r²SCAN+rVV10 is typically 20 to 30% too narrow, by our tests."], "structure": {"cell": {"a": 16.503, "b": 6.785, "c": 6.618}, "sites": [["Ca", "2a", 0, 0.0573, 0], ["In", "4b", 0.1207, 0.6361, 0.201], ["In", "4b", 0.2473, 0.843, 0.705], ["Se", "2a", 0, 0.8211, 0.3611], ["Se", "4b", 0.1069, 0.7296, 0.8223], ["Se", "4b", 0.1097, 0.2716, 0.3025], ["Se", "4b", 0.239, 0.2185, 0.8106]], "relaxed_in": "r²SCAN+rVV10", "before_relaxation": {"source": "a calculated one from the Alexandria database", "space_group": "Pmn2_1", "cell": {"a": 16.71, "b": 6.968, "c": 6.821}, "sites": [["Ca", "2a", 0, 0.0538, 0], ["In", "4b", 0.1207, 0.637, 0.178], ["In", "4b", 0.2466, 0.847, 0.6856], ["Se", "2a", 0, 0.8135, 0.3438], ["Se", "4b", 0.1061, 0.7414, 0.8093], ["Se", "4b", 0.111, 0.2761, 0.2754], ["Se", "4b", 0.2414, 0.2147, 0.7971]]}}, "values": {"formation_energy_eV_per_atom": -0.874, "energy_above_hull_meV_per_atom": 77, "cohesive_energy_eV_per_atom": 3.52, "band_gap_eV": 1.71, "gap_is_direct": false, "least_direct_gap_eV": 1.72, "density_g_per_cm3": 4.72, "volume_Å3_per_atom": 30.88, "magnetic_order": "none", "dimensions_of_bonding": 3, "is_polar": true, "nearest_neighbours_Å": {"In–Se": 2.56, "Ca–Se": 2.88}, "neighbours": {"Ca": "5 Se (1 at 2.88 and 4 at 3.07 Å)", "In1 and In2": "4 Se at 2.56 to 2.65 Å [InSe₄ tetrahedron, angles 97 to 132°]", "Se1, Se2 and Se3": "2 In at 2.56 to 2.60 Å (99 to 107° apart) and 1 Ca at 2.88 to 3.07 Å", "Se4": "3 In (1 at 2.62 and 2 at 2.65 Å)"}, "shortest_distances_of_other_pairs_Å": {"Ca–In": 3.73, "In–In": 3.91}, "lowest_mixture_of_other_formulas": [{"formula": "In2Se3", "space_group": "I4_1/amd", "share_of_atoms": 0.833, "formation_energy_eV_per_atom": -0.674, "structure_is_by_analogy": true}, {"formula": "CaSe", "space_group": "Fm-3m", "share_of_atoms": 0.167, "formation_energy_eV_per_atom": -2.337, "structure_is_from": "the Materials Project"}], "energy_above_that_mixture_meV_per_atom": 77}, "notes_on_the_results": {"notes": ["Through its 5 Se, Ca shares edges with 2 In, and corners with 6 In. Through its 4 Se, In1 shares an edge with 1 Ca, and corners with 1 Ca and 5 In (In–Se–In 99 to 107°). Through its 4 Se, In2 shares corners with 2 Ca and 6 In (In–Se–In 96 to 107°).", "No moments survive from a start with parallel spins.", "The band gap is indirect, from the zone-boundary point k = (0, 0.5, 0) to Γ. The least direct gap lies at Γ. Here k is in the reciprocal axes of the conventional cell."], "on_the_method": {"known_error": "On compounds with a large volume per atom in our tests, it missed measured formation enthalpies by 0.06 eV per atom and volumes by 1.7% on average. Its competing phases and elements may have used any of our builds. Put on one zero, their energies agreed within 0.13 meV per atom in nine of ten, but about one magnetic run in fifty ended in another state."}}, "run_times": {"relaxation_and_ground_state": ["The learned potential PET-MAD, first guess at the structure, which DFT may not use (24 atoms): 9 s on 4 vCPUs (Intel Xeon).", "r²SCAN+rVV10 single point, 2 runs (24 atoms): 26 s (60 k-points) and 30 s (18 k-points, spin-polarised) on 16 vCPUs (Intel Xeon).", "r²SCAN+rVV10 relaxation (24 atoms, 18 k-points, 7 steps): 55 s on 16 vCPUs (Intel Xeon).", "r²SCAN+rVV10 single point with band energies, 2 runs (24 atoms, 18 k-points): 29 s (bands at 36 k-points) and 34 s (bands at 12 k-points) on 16 vCPUs (Intel Xeon).", "Together these used 47 vCPU-minutes."]}}